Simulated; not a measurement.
{"formula": "GdCuAs2", "space_group": "P4/nmm", "property": "surface energy and work function", "of": {"face": "(0 0 1)", "terminations": ["Gd, with As at 1.09 Å beneath it as cut", "2 As, with Gd at 2.36 Å beneath it as cut"]}, "method": {"name": "r²SCAN on a slab", "program": "dft", "known_error": "In our r²SCAN tests on four faces of Fe and Ni, work functions were 0.25 to 1.0 eV too low, and Fe's mean surface energy matched measurement; other magnets' are untested."}, "notes": ["The slab was started in the crystal's magnetic order, and no other was tried at the face.", "The surface stress is rough: in our test on one face of a metal, it went from 0.8 to 1.9 N/m with the mesh and the thickness.", "The moments are sizes, for each element's outermost atoms, however deep those lie. Each is within a sphere whose radius is about 0.4 of its atom's shortest bond, so a change in that bond at the face changes the value by that alone.", "The cut breaks 26.2 Gd–As (3.07 Å) bonds per nm², for the two new faces together.", "The slab's two sides differ, so its energy and stress are their means, and any pair of numbers is in the order of the terminations.", "The slab is bare and stoichiometric. A learned potential (PET-OMat, with Tb for Gd) chose its cut and starting positions, from which r²SCAN relaxed it, with its middle held. A reconstruction may have been missed, and no other thickness was tried.", "The remaining notes are on the crystal's structure and ground state.", "r²SCAN can choose the wrong magnetic order in a metal."], "values": {"mean_surface_energy_J_per_m2": 1.42, "work_function_eV": [2.98, 5.37], "mean_tensile_surface_stress_averaged_over_directions_N_per_m": -1.3, "outer_atoms_move_out_from_slab_middle_A": [{"Gd": -0.21}, {"As": {"least": -0.07, "greatest": 0.2}}], "moment_within_spheres_of_topmost_atoms_μB": [{"Gd": 7.1}, {"Gd": 7.04}], "their_moment_within_spheres_in_the_crystal_μB": [{"Gd": 7.04}, {"Gd": 7.04}]}, "structure": {"origin_choice": 2, "cell": {"a": 3.904, "c": 9.984}, "sites": [["Gd", "2c", 0.25, 0.25, 0.2632], ["Cu", "2a", 0.75, 0.25, 0], ["As", "2b", 0.75, 0.25, 0.5], ["As", "2c", 0.25, 0.25, 0.8455]], "relaxed_in": "r²SCAN", "starting_structure": "a calculated one from the Materials Project", "slab": {"atoms": 32, "thickness_A": 20.0, "surface_cell": {"a": 5.52, "b": 5.52, "gamma": 90.0}}}, "ground_state": {"method": "r²SCAN", "program": "dft", "energy_above_hull_meV_per_atom": 0, "magnetic_order": "antiferromagnetic"}, "notes_on_the_results": {"notes": ["Relaxing doubles the face's cell.", "Another cut of this face gives 1.08 J/m²."]}, "run_times": {"this_property": ["The learned potential PET-OMat, first guess at the structure, which DFT may not use (16 atoms): 9 s on 4 vCPUs (AMD EPYC).", "The learned potential PET-OMat, screening and relaxations of candidate slabs, 3 runs (at most 96 atoms): from 40 s (1 face) to 2.8 min (12 faces) on 16 vCPUs (Intel Xeon), summing to 4.4 min.", "r²SCAN relaxation in a fixed cell, 4 runs (spin-polarised, cell with vacuum): from 2.6 min (48 atoms, 20 k-points, 7 steps) to 3.4 min (64 atoms, 20 k-points, 5 steps) on 16 vCPUs (AMD EPYC), summing to 12 min.", "r²SCAN single point, 8 runs (spin-polarised): from 53 s (16 atoms, 714 k-points) to 6.5 min (16 atoms, 924 k-points) on 16 vCPUs (AMD EPYC), summing to 23 min.", "Together these used 11 vCPU-hours.", "These runs were for 4 cuts of its faces together."]}}